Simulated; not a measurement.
{"formula": "SrAuIn", "space_group": "P-62m", "property": "electric field gradients and quadrupole couplings", "method": {"name": "r²SCAN", "program": "dft", "known_error": "These runs use's own PAW data, which differ from the ground state's."}, "notes": ["The gradients are for atoms at rest. Vzz is the tensor's principal value of largest size. A coupling is the size of eQVzz/h, for the isotope's tabulated quadrupole moment Q (Stone, IAEA, INDC(NDS)-0833, 2021). A site's number counts its element's sites in the structure's order.", "Spin–orbit coupling is left out, which can move the gradients at and beside Au and In. In our tests it moved some heavy elements' by next to nothing, and Bi's in Bi₂Se₃ by over half."], "caution": "Some of these results are doubtful; see the notes after them.", "values": {"sites": {"Sr": {"Vzz_1e21_V_per_m2": 2.21, "asymmetry": 0.95, "isotope": "87Sr", "quadrupole_coupling_size_MHz": 16.3, "highest_NQR_line_MHz": 2.51}, "Au1": {"Vzz_1e21_V_per_m2": -3.65, "asymmetry": 0.0, "Vzz_axis": "along c", "isotope": "197Au", "quadrupole_coupling_size_MHz": 48.3, "highest_NQR_line_MHz": 24.2}, "Au2": {"Vzz_1e21_V_per_m2": 33.2, "asymmetry": 0.0, "Vzz_axis": "along c", "isotope": "197Au", "quadrupole_coupling_size_MHz": 440, "highest_NQR_line_MHz": 220}, "In": {"Vzz_1e21_V_per_m2": 1.96, "asymmetry": 0.36, "isotope": "115In", "quadrupole_coupling_size_MHz": 36.6, "highest_NQR_line_MHz": 6.04}}}, "structure": {"cell": {"a": 7.913, "c": 4.374}, "sites": [["Sr", "3f", 0.4125, 0, 0], ["Au", "1a", 0, 0, 0], ["Au", "2d", "1/3", "2/3", 0.5], ["In", "3g", 0.758, 0, 0.5]], "relaxed_in": "r²SCAN", "starting_structure": "a calculated one from the Alexandria database"}, "ground_state": {"method": "r²SCAN", "program": "dft", "energy_above_hull_meV_per_atom": 20, "magnetic_order": "none"}, "notes_on_the_results": {"notes": ["At Au1, a coarser mesh of k-points changes the gradient by 11%.", "By Löwdin's projections in the DFT code, Au1's d orbitals hold 9.60 electrons, and dxy + dx²−y² − (dxz + dyz)/2 − dz² is +0.05, with z along the axis of Vzz; Au2's d orbitals hold 9.67 electrons, and dxy + dx²−y² − (dxz + dyz)/2 − dz² is +0.01, with z along the axis of Vzz. These counts move charge from anions to cations, so they compare only between sites with like neighbours, and to about 0.03 electron. A positive imbalance makes Vzz more positive, but uneven p orbitals, which aren't counted, often outweigh it.", "The gradient at Au1 and Au2 is less sure than the known error says. Those of linear gold(I) were 11 to 38% too small, and those of square-planar gold(III) up to 1.9 mm/s off, most of all where the measured one is near zero.", "At Sr and In, a coarser mesh of k-points may change the gradient by up to a quarter, or by 0.04 × 10²¹ V/m² where it is small.", "Where the asymmetry is near 1, Vzz's sign and axis say little.", "The remaining notes are on the crystal's structure and ground state.", "The crystal lies 20 meV per atom above another structure of this formula, one from the Materials Project in space group Pnma."]}, "run_times": {"this_property": ["r²SCAN single point with electric field gradients (9 atoms, 2,299 k-points): 2.6 min on 4 vCPUs (Intel Xeon).", "r²SCAN single point with electric field gradients on a coarser k-mesh as a check (9 atoms, 960 k-points): 63 s on 4 vCPUs (Intel Xeon).", "r²SCAN single point (9 atoms, 539 k-points): 32 s on 4 vCPUs (AMD EPYC).", "Together these used 17 vCPU-minutes."]}}